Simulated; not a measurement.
{"property": "capture of carriers at a defect's level", "host": "bixbyite Y₂O₃", "formula": "Y2O3", "space_group": "Ia-3", "defect": "Cu on a site of Y", "symbol": "Cu_Y", "level": "(+1/0)", "lies_on": "site 2 of Y's 2 kinds (6 O at a mean 2.28 Å in the crystal)", "method": "Every value is calculated by DFT, and not measured, in our plane-wave PAW DFT code. Each is under its method's name: the screened hybrid HSE06; DD-r²SCAN, which is r²SCAN with a share of 1/ε∞ = 0.267 of unscreened exact exchange; the middle-range hybrid HISS; or plain r²SCAN, whose gap is too narrow. The cell has 160 sites, on r²SCAN's lattice, with one mean-value k-point and smooth cutoffs centred on 510 eV (HSE06 and HISS) and 540 eV (DD-r²SCAN and r²SCAN). Each charge's start came from a search of many sites, shapes and spins in r²SCAN and HSE06. HSE06 relaxed those starts. To find two states that a downhill path joins, one charge's structure is then given the other charge and relaxed. Each method relaxed both states at those spins, and followed each along the line through the minima, with closed shells kept unpolarised. Lower electronic states were searched for at both minima's structures, and not at the other points. The points take a looser SCF tolerance than the default, which moved a test's energy by under 0.2 meV. Where the carrier leaves its orbital on the defect, the difference of the two curves is extended as a straight line. Levels have Kumagai and Oba's correction (Phys. Rev. B 89, 195205), and count from that method's own band edges. The ions beyond the cell are added, as a second vibration that a point charge displaces, to the relaxation energies, Huang–Rhys factors, light, barriers and cross-sections. Cross-sections follow Alkauskas, Yan and Van de Walle (Phys. Rev. B 90, 075202), on each method's anharmonic curves. All take HSE06's electron–phonon coupling with the bands within 26 meV of the edge, uncorrected for the cell's charge, and a point charge's Sommerfeld factor at HSE06's harmonic mean mass. That analysis is by our own code. There is no spin–orbit coupling, dispersion term, vibrational entropy or narrowing of the gap by vibrations.", "lab_check": {"result": "This kind missed most of the marks that were set before it was compared with measurements. Only its levels passed. The figures are HSE06's, mostly for Si, Ge and GaN, and no gate oxide or silicon nitride was checked.", "levels": "Passed in HSE06 and DD-r²SCAN, and missed in the other two. 55 of 57 were found, and missed by 0.13 eV on average (10% of the gap), and by up to 0.67. DD-r²SCAN's missed by 0.13, HISS's by 0.18 and r²SCAN's by 0.28. Differences within a host missed by 0.14 eV, which is 90% of their mean size, though those over 0.2 eV had the right sign in 93% of pairs. The only three in oxides (Ga₂O₃ and ZnO) were all about 0.4 eV too shallow (34 to 71% of their depth). HSE06's gaps of GaN and AlN are 8% too narrow, and the other hybrids' 5 to 16% too wide. Oxides' gaps may be further off.", "relaxation_energies": "Missed. 20 were too large by 0.17 eV on average (53% of the measured mean), as an offset and not a factor, and the other hybrids' were larger still. In GaN about 0.07 eV of that comes from how the measured ones are defined. Changes within a host were good to 28%, and those over 0.1 eV had the right sign in 96% of pairs. Ten phonon energies were 37% too low, largely as they leave out the ions beyond the cell.", "light": "Missed. All 16 energies were too low, by 0.45 eV on average (17%; DD-r²SCAN's missed by 12% and HISS's by 11%) and by up to 1.3 in ZnO, though changes over 0.2 eV within a host all had the right sign. Ten widths in GaN were within 11% on average, but their order was unreliable.", "cross_sections": "Missed badly. 30 of 44 got a value. The 16 that release under three times their relaxation energy were off by a median factor of 10, and by up to 10⁵. The other 14 were off by a median factor of about 6,000, and by up to 10¹⁰ or more, nearly all too low, as were all 7 at attractive centres.", "barriers": "Missed. The cross-sections' own had a value for only 11, which missed by 0.02 eV on average, or as much as their size. Of the 16 classical barriers on the curves, 8 were under 0.1 eV, and the rest were 0.12 to 2.3 eV. So a high barrier or a small cross-section here doesn't show that the real capture is slow."}, "known_error": "A random sample, of 69 levels of 25 defects, was repeated in HSE06 in a cell about twice as large, at one k-point. In gaps over 2 eV the levels moved by 0.3% of the gap on average, the relaxation energies by 1.5% of their mean and the barriers by 5% of theirs. In narrower gaps those were 1.3%, 7% and 27%, the last mostly in a few cases. Cross-sections typically moved under twofold, but at worst by over 10⁵ (in Ge). By the later, fuller set of those repeats, about one in nine distances between the minima, and one in seven Huang–Rhys factors, moved by 10% or more. Searching 26 crossings in all coordinates changed their barriers by about 20% of their mean, and lowered 5 by over 0.1 eV. In a small cell, VASP's HSE06 repeated 172 sums of the two relaxation energies to 0.3% of their mean in the wider gaps, and to 0.5% in the narrower. In one more it ended in another electronic state, and was 55% higher. A barrier that rests on an extended curve is rough. Searching 47 defects again, with three times the random moves, found a state that was over 0.1 eV lower at 5 of their 154 stable charges (3%), all in oxides.", "definitions": "Q is the mass-weighted distance along the straight line from the higher charge's minimum (x = 0) to the lower's (x = 1). A charge's relaxation energy is its energy at the other's structure above its own minimum. Its phonon energy is from the cell's curvature along Q about that minimum, and its Huang–Rhys factor counts the phonons in its relaxation. A barrier on the curves is the least classical energy at which the two states meet, with the carrier at its band's edge. Tunnelling or a crossing off the line can make a real activation energy far lower, and a repulsive centre's field adds to it. Marcus's is (released − λ)²/4λ, for the mean relaxation energy λ, where the two are within twofold. A capture is inverted if it releases more than the final charge's relaxation energy. Light's energies are vertical ones, between the level and that band's edge. They're given where they lie in the gap and both charges keep the carrier on the defect, and don't show that it glows. A width is at half height, for a Gaussian. It takes one vibration along the line for all those in the cell, and so is narrower than they would give wherever soft and stiff ones both take part. A cross-section is for direct capture by many phonons alone, into one final structure, and is the coefficient over √(3kT/m), with the density-of-states mass. It leaves out capture through excited or hydrogen-like states, other vibrations, Auger capture and light, so a real one can be far larger. The carrier is taken to be in its band, though many oxides trap holes by themselves. A host's atom between the sites, with an empty site beside it, has sometimes just swung aside by about 1 Å, with its bonds whole. A small v is a vacancy.", "notes_with_values_in_HSE06_unless_they_name_another_method": ["In this host HSE06 traps a hole with no defect, about 0.13 eV from its band's edge. So a defect binds one only by as much as its level is deeper than that.", "Some of these results are doubtful; see the notes after them."], "band_gap_eV": {"HSE06": 5.66, "DD-r²SCAN": 6.82, "HISS": 6.42, "r²SCAN": 4.67}, "level_above_valence_band_eV": {"HSE06": 1.04, "DD-r²SCAN": 1.43, "HISS": 1.3, "r²SCAN": 0.32}, "distance_between_the_minima_u½Å": {"HSE06": 2.29, "DD-r²SCAN": 2.33, "HISS": 2.34, "r²SCAN": 6.87}, "longest_move_of_an_atom_Å": {"HSE06": 0.27, "DD-r²SCAN": 0.28, "HISS": 0.28, "r²SCAN": 0.66}, "part_of_each_relaxation_energy_from_ions_beyond_the_cell_eV": 0.29, "states": [{"charge": 1, "net_spin_μB": 1, "structure_in_HSE06": "One Cu lies 0.67 Å from a 6-fold site of Y, with 4 O at 1.85 to 1.90 Å.", "relaxation_is_a_rough_one_from_an_extended_curve_in": "r²SCAN", "relaxation_energy_eV": {"HSE06": 1.11, "DD-r²SCAN": 1.1, "HISS": 1.21, "r²SCAN": 0.94}, "phonon_energy_meV": {"HSE06": 40, "DD-r²SCAN": 41, "HISS": 43, "r²SCAN": 20}, "Huang_Rhys_factor": {"HSE06": 25.0, "DD-r²SCAN": 24.0, "HISS": 25.0, "r²SCAN": 37.0}}, {"charge": 0, "net_spin_μB": 2, "structure_in_HSE06": "One Cu lies 0.58 Å from a 6-fold site of Y, with 4 O at 1.95 to 2.10 Å.", "relaxation_energy_eV": {"HSE06": 1.3, "DD-r²SCAN": 1.41, "HISS": 1.47, "r²SCAN": 1.4}, "phonon_energy_meV": {"HSE06": 40, "DD-r²SCAN": 41, "HISS": 42, "r²SCAN": 22}, "Huang_Rhys_factor": {"HSE06": 29.0, "DD-r²SCAN": 31.0, "HISS": 32.0, "r²SCAN": 53.0}}], "electron_capture": {"reaction": "Cu_Y(+1) + e⁻ → Cu_Y(0)", "centre": "attractive", "energy_released_eV": {"HSE06": 4.61, "DD-r²SCAN": 5.39, "HISS": 5.12, "r²SCAN": 4.35}, "barrier_on_the_curves_eV": {"HSE06": "over 2.5", "DD-r²SCAN": "over 2.5", "HISS": "over 2.5", "r²SCAN": "over 2.5"}, "Marcus's_barrier_eV": {"HSE06": 2.41, "DD-r²SCAN": "over 2.5", "HISS": "over 2.5", "r²SCAN": 2.16}, "emitted_light_eV": {"HSE06": 3.32, "DD-r²SCAN": 3.98, "HISS": 3.65, "r²SCAN": 2.95}, "its_width_at_0_K_eV": {"HSE06": 0.59, "DD-r²SCAN": 0.63, "HISS": 0.64, "r²SCAN": 0.43}, "absorbed_light_that_frees_the_carrier_eV": {"DD-r²SCAN": 6.49, "HISS": 6.33}, "doubts_on_the_cross_section": "In HSE06 the capture releases over three times its relaxation energy, where one vibration gives far too little, and other routes usually take over. An attractive centre often captures much faster through its hydrogen-like states.", "direct_multiphonon_cross_section_at_300_K_cm²": {"HSE06": "under 1e-24", "DD-r²SCAN": "under 1e-24", "HISS": "under 1e-24"}, "in_HSE06": {"coupling_eV_per_u½Å": 0.022, "coupling_taken_at": "Cu_Y(0)", "Sommerfeld_factor_at_300_K": 9.2}}, "hole_capture": {"reaction": "Cu_Y(0) + h⁺ → Cu_Y(+1)", "centre": "neutral", "energy_released_eV": {"HSE06": 1.04, "DD-r²SCAN": 1.43, "HISS": 1.3, "r²SCAN": 0.32}, "barrier_rests_on_an_extended_curve_in": "DD-r²SCAN, HISS and r²SCAN", "barrier_on_the_curves_eV": {"HSE06": 0.0, "DD-r²SCAN": 0.04, "HISS": 0.0}, "Marcus's_barrier_eV": {"HSE06": 0.01, "DD-r²SCAN": 0.01, "HISS": 0.0, "r²SCAN": 0.16}, "emitted_light_eV": {"DD-r²SCAN": 0.33, "HISS": 0.09}, "absorbed_light_that_frees_the_carrier_eV": {"HSE06": 2.34, "DD-r²SCAN": 2.84, "HISS": 2.77, "r²SCAN": 1.72}, "direct_multiphonon_cross_section_at_300_K_cm²": {"HSE06": 1.2e-15, "DD-r²SCAN": 5.5e-16, "HISS": 1.2e-15}, "its_range_among_the_hybrids_in_decades": 0.3, "in_HSE06": {"coupling_eV_per_u½Å": 0.0065, "coupling_taken_at": "Cu_Y(+1)", "Sommerfeld_factor_at_300_K": 1.0, "coefficient_at_300_K_cm³_per_s": 8.1e-09, "cross_section_cm²": {"150 K": 1.9e-15, "450 K": 8.5e-16}, "its_activation_energy_near_300_K_eV": -0.02}}, "agreement_between_methods": {"the_level_lies": {"in the gap's lower half": "HSE06, DD-r²SCAN, HISS and r²SCAN"}, "the_lower_barrier_on_the_curves_is": {"the hole's": "HSE06, DD-r²SCAN, HISS and r²SCAN"}, "the_electron's_capture_is": {"inverted": "HSE06, DD-r²SCAN, HISS and r²SCAN"}, "the_hole's_capture_is": {"not inverted": "HSE06 and r²SCAN", "inverted": "DD-r²SCAN and HISS"}, "range_of_λ_among_the_hybrids_as_percent_of_its_mean": 11}, "atoms_in_HSE06": {"orbital_that_takes_the_carrier": "By Löwdin's projections at x = 0.5 and one k-point, which can make like atoms differ, it has 39% on Cu1 (mostly d), 16% on O1 (mostly p), 14% on O2 (mostly p), 13% on O4 (mostly p) and 8% on O3 (mostly p), and 0% on the half of the atoms that is furthest from the defect.", "bonds_and_near_distances_that_change_most_Å_from_+1_to_0": ["Y3–O4 2.738 → 2.422", "Y1–O2 2.560 → 2.346", "O2–Cu1 1.893 → 2.105", "O4–Cu1 1.904 → 2.074", "O3–Cu1 1.894 → 2.021", "Y2–O4 2.435 → 2.324"], "columns": "atom | place at x = 0, in Å from the defect's middle | move to x = 1, in Å | moments at x = 0 and 1, in μB | Bader charges likewise", "nearest_atoms": ["Cu1 | 0.00 0.00 0.00 | -0.01 0.10 0.01 | 0.00 0.74 | 1.31 1.20", "O1 | 1.34 -0.35 1.24 | 0.05 -0.09 0.04 | 0.00 0.06 | -1.28 -1.41", "O2 | -1.23 -0.85 1.17 | -0.16 0.01 0.12 | 0.00 0.08 | -1.28 -1.42", "O3 | -1.04 -0.63 -1.45 | -0.02 -0.08 -0.06 | 0.02 0.07 | -1.31 -1.41", "O4 | 1.03 1.24 -1.00 | 0.12 0.24 -0.01 | 0.03 0.10 | -1.28 -1.41", "Y1 | -2.55 0.66 2.76 | 0.01 -0.04 -0.03 | 0.00 0.00 | 2.25 2.25", "Y2 | 0.08 2.86 -2.56 | 0.03 0.02 0.00 | 0.01 0.01 | 2.24 2.23", "Y3 | 2.71 3.24 -0.17 | -0.05 -0.05 -0.03 | 0.00 0.00 | 2.24 2.24"]}, "curves_in_HSE06": {"columns": "x | Q in u½Å | the cell's energy in eV above its own minimum, of Cu_Y(+1) | of Cu_Y(0). Brackets mark a point that the curve leaves out, as one charge's electrons are changing their state there or before it, and a dash one that wasn't obtained.", "points": ["-1.41 | -3.24 | 2.636 | 5.889", "-1.08 | -2.48 | 1.431 | 4.336", "-0.74 | -1.70 | 0.627 | 3.108", "-0.39 | -0.89 | 0.159 | 1.965", "0.00 | 0.00 | 0.000 | 1.005", "0.25 | 0.57 | 0.059 | 0.561", "0.50 | 1.15 | 0.229 | 0.248", "0.75 | 1.72 | 0.488 | 0.062", "1.00 | 2.29 | 0.821 | 0.000", "1.38 | 3.15 | (1.228) | 0.143", "1.77 | 4.04 | – | 0.614", "2.14 | 4.90 | – | 1.425", "2.51 | 5.74 | – | 2.637"]}, "host_crystal": {"primitive_cell_Å": ["5.3045 5.3045 5.3045", "5.3045 -5.3045 -5.3045", "-5.3045 5.3045 -5.3045"], "supercell_matrix": [[-1, 1, 0], [0, -1, 1], [1, 2, 1]], "nearest_image_Å": 15, "means_over_directions_in_r²SCAN": {"optical_permittivity": 3.75, "static_permittivity": 12.8, "mean_longitudinal_optical_phonon_meV": 74}, "masses_of_one_band_and_valley_in_HSE06": {"electron": {"density_of_states": 0.52, "harmonic_mean": 0.52}, "hole": {"density_of_states": 2.9, "harmonic_mean": 2.5}}}, "notes_on_the_results": {"notes_with_values_in_HSE06_unless_they_name_another_method": ["This Cu_Y(0) lies 0.24 eV above the lowest that was found at that charge, which lies on site 1 of Y's 2 kinds (6 O at a mean 2.28 Å in the crystal). The level between the two charges' lowest states, which needs a change of site, is at 0.81 eV from the valence band's edge.", "At the other charge's structure Cu_Y(0) has a lower electronic state than the one whose values are given: by 0.38 eV in r²SCAN (net spin 0.3 μB).", "In r²SCAN an atom ended over 0.25 Å from its start, so the values are for another structure than HSE06's.", "In r²SCAN an atom moves by over 0.6 Å, so one straight vibration describes the change only roughly."]}, "run_times": ["HSE06 relaxation and search for lower electronic states in our DFT code, 4 runs (160 atoms): 31 to 66 s each on one H100.", "HSE06 in our DFT code: both charges' relaxations, the points of both curves, and the searches for lower electronic states (160 atoms): 403 s on one H100.", "HSE06 relaxation of the perfect supercell, and band edges in the primitive cell, in our DFT code (160 atoms): 20 s on one H200.", "HSE06 electron–phonon couplings with the band edges in our DFT code (160 atoms): 384 s on one H100.", "DD-r²SCAN in our DFT code: both charges' relaxations, the points of both curves, and the searches for lower electronic states (160 atoms): 628 s on one H100.", "DD-r²SCAN relaxation of the perfect supercell, and band edges in the primitive cell, in our DFT code (160 atoms): 20 s on one H200.", "HISS in our DFT code: both charges' relaxations, the points of both curves, and the searches for lower electronic states (160 atoms): 473 s on one H100.", "HISS relaxation of the perfect supercell, and band edges in the primitive cell, in our DFT code (160 atoms): 37 s on one H200.", "r²SCAN in our DFT code: both charges' relaxations, the points of both curves, and the searches for lower electronic states (160 atoms): 2,134 s on 32 vCPUs (AMD EPYC 9755).", "r²SCAN relaxation of the perfect supercell, and band edges in the primitive cell, in our DFT code (160 atoms): 18 s on 32 vCPUs (AMD EPYC)."]}